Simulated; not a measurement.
{"formula": "BaYB12", "space_group": "Fm-3m", "property": "orbital make-up of the electronic states", "method": {"name": "r²SCAN, with Löwdin's projections of the states", "program": "our DFT code", "known_error": "In our tests on 61 crystals, our DFT code and VASP agreed within 0.05 eV on a centre and 1 point on a share nine times in ten, but another choice of orbitals often changes a share by 10 to 60% of itself, and typically moves a centre by 0.1 eV, or by 0.3 for an early metal's d and 0.7 for a metal's p."}, "notes": ["Our DFT code projects the states on free atoms' orbitals, made orthogonal by Löwdin's method, and our own script averages over energy, so counts and shares are approximate.", "A shell's centre is the mean energy of the middle 80% of its filled states, over all its element's atoms, and its marks are the means around their 10% and 90% points. Its count includes its share of the bonds, so a formally empty shell has one too.", "Energies are from the Fermi level, and states are counted down to −17 eV. A shell may have gaps between its marks, so its centre is a mean and needn't be a level. Weight in a distant band can pull a mark far out, and the centre too.", "Densities of states are of both spins, and are converged to about 5%, except beside narrow peaks and in dips. Those at the Fermi level are averaged over about 0.1 eV, so beside a steep edge they take in its tail.", "The rest of the states lies in shells that aren't named, such as most elements' outer s, or in no orbital, as between the atoms. Most metals' empty p shells aren't projected on, so their neighbours' counts and shares take in part of that weight.", "The empty d shell of Ba is projected on for the shares, and not for the counts.", "The d shells of Ba and Y are wide enough to take in part of the neighbours' states, so their weight in the filled states and at the Fermi level can be too high.", "These states are calculated without spin–orbit coupling, which would split Ba 5p."], "values": {"filled_shells": {"Ba 5p": {"electrons_per_atom": 5.9, "centre_eV": -12.99, "lower_mark_eV": -13.7, "upper_mark_eV": -8.3}, "Y 4d": {"electrons_per_atom": 1.6, "centre_eV": -4.12, "lower_mark_eV": -9.9, "upper_mark_eV": -0.4}, "B 2p": {"electrons_per_atom": 2.5, "centre_eV": -5.49, "lower_mark_eV": -12.1, "upper_mark_eV": -2.4}}, "states_at_the_fermi_level_per_eV_per_atom": 0.069, "mean_states_per_eV_per_atom_in_ranges_from_the_fermi_level": {"−1.5 to 0 eV": 0.054, "−0.3 to 0 eV": 0.072, "0 to 0.3 eV": 0.072, "0 to 1.5 eV": 0.12}, "shares_at_the_fermi_level_percent": {"B 2p": 47, "Y 4d": 39, "Ba 5d": 10, "the rest": 4}, "states_at_the_fermi_level_per_eV_per_atom_of_its_element": {"Ba 5d": 0.097, "Y 4d": 0.38, "B 2p": 0.038}}, "structure": {"cell": {"a": 8.347}, "sites": [["Ba", "4a", 0, 0, 0], ["Y", "4b", 0.5, 0.5, 0.5], ["B", "48g", 0.1008, 0.25, 0.25]], "relaxed_in": "r²SCAN", "starting_structure": "a calculated one from the Alexandria database"}, "ground_state": {"method": "r²SCAN", "program": "our DFT code", "energy_above_hull_meV_per_atom": 9, "magnetic_order": "none"}, "notes_on_the_results": {"notes": ["Within 1.5 eV of the Fermi level the density of states, per eV and atom and averaged over about 0.1 eV, is highest (0.17) at +1.40 eV. Within 1.5 eV of the Fermi level it is lowest (0.036) at −1.00 eV.", "The remaining notes are on the crystal's structure and ground state.", "The crystal lies 9 meV per atom above another structure of this formula, one built by analogy with a form of BaLaB₁₂, in space group P4/mmm."]}, "run_times": {"this_property": ["Our DFT code, r²SCAN single point with density of states, 2 runs (14 atoms, 8×8×8 k-mesh, 14×14×14 k-mesh for the density of states): 4 to 5 s each on 16 vCPUs (AMD EPYC).", "Of these, the runs added for the analysis of the shells (methods run: r²SCAN) used 64 vCPU-seconds.", "Of these, the runs added for the analysis of the Fermi level (methods run: r²SCAN) used 80 vCPU-seconds.", "A calculation may also rest on runs that weren't added for it."]}}